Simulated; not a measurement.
{"formula": "LaMgRu", "space_group": "C2/m", "property": "optical response and colour of a metal", "method": {"name": "r²SCAN", "program": "dft", "known_error": "In our tests on 21 metals, its reflectance near 633 nm missed the measured one by 4 percentage points in the median, but by 19 to 28 in copper, TiN and AuAl₂, and in an earlier test by 38 in VN."}, "notes": ["The spectrum is that of independent particles, without local fields or spin–orbit coupling. The free electrons' damping isn't calculated, but taken as 0.1 eV. The transitions between bands are smeared by 0.1 eV, and their lifetimes, which would smooth peaks and dips, are left out.", "A reflectance is a flat surface's at normal incidence, and the colour is that of its mirror reflection in daylight. They and ε are means over polarisations. The film is free-standing and has that mean ε, and the sunlight is AM1.5G. The sphere is far smaller than the wavelength, and a value for a range is a mean over photon energy.", "r²SCAN misplaces the f levels of La, so the transitions from or to them are unreliable.", "The lowest plasmon is taken as the first energy at which ε₁ rises through zero with an ε₂ under 2, or under 5 if that zero is sharp. The strongest peak of energy loss can lie far higher. Over 8 eV ε₁ often grazes zero, so the plasmon can be many eV wide, and another zero could have counted. Its energy hasn't been tested against measurement."], "values": {"unscreened_plasma_energy_of_free_electrons_eV": 3.09, "least_unscreened_plasma_energy_over_polarisations_eV": 2.4, "polarisation_of_plasmon_and_onset": "in the direction in which the crystal conducts best", "lowest_plasmon_eV": 13.19, "interband_onset_eV": null, "reflectance_percent": {"450 nm": 53, "550 nm": 54, "633 nm": 58, "650 nm": 58}, "permittivity_at_633_nm": {"ε1": -3.1, "ε2": 23}, "interband_ε2": {"0.5 eV": 47, "0.75 eV": 35, "1 eV": 33, "1.25 eV": 30, "1.5 eV": 29, "2 eV": 21, "3 eV": 15, "5 eV": 5.9}, "plasmonic_quality_−ε1/ε2_at_633_nm": 0.14, "colour_CIELAB": {"L*": 79, "a*": 2, "b*": 1, "C*": 2}, "sunlight_absorbed_by_an_opaque_piece_percent": 43, "daylight_through_a_10_nm_film_percent": 23, "width_of_hyperbolic_range_eV": 0.0, "absorption_of_a_small_sphere_in_water_um2_per_um3": {"400 to 700 nm": 15, "700 to 1350 nm": 4.5}, "mean_interband_ε2_from_800_to_2500_nm": 34}, "structure": {"cell": {"a": 10.138, "b": 4.629, "c": 7.233, "beta": 124.89}, "sites": [["La", "4i", 0.091, 0, 0.3261], ["Mg", "4i", 0.3021, 0, 0.9245], ["Ru", "4i", 0.3506, 0, 0.3511]], "relaxed_in": "r²SCAN", "starting_structure": "a calculated one from the Alexandria database"}, "ground_state": {"method": "r²SCAN", "program": "dft", "energy_above_hull_meV_per_atom": 42, "magnetic_order": "none"}, "notes_on_the_results": {"notes": ["The free electrons' plasma energy is 3.09 eV (3.9 at 6° from a, 2.8 along b and 2.4 nearly perpendicular to the ab plane). The plasmon is given for light polarised in the direction in which the crystal conducts best. That polarisation's ε₁ first rises through zero at 0.72 eV, but with an ε₂ of 37 that is too damped to count as a plasmon. The lowest zero that is sharp, or has little loss, is the plasmon at 13.19 eV.", "For light polarised in the direction in which the crystal conducts best, the ε₂ of the transitions between bands is already over 1 at 0.3 eV, the lowest energy that is looked at, so no onset is given. A clear window, in which it stays under 1 just above the plasmon, is looked for only where the plasmon lies under 5 eV.", "At 633 nm, by axis, ε is −7.9 + 25i along b, −2.7 + 21i at 60° from c and 1.3 + 21i at 25° from a. Depending on the polarisation, the reflectance runs from 54 to 64%, a contrast of 10 points.", "The absorption of a small sphere of it in water has no strong, clear peak between 0.5 and 5 eV, but rises to 88 μm² per μm³ by 5 eV. The sphere's plasmon needs ε₁ near −3.5 and a small ε₂.", "From 1.66 eV to 2.87 eV, ε₁ is negative for one polarisation and positive for another, and that is the widest of several such stretches. But to count as hyperbolic it has to be larger in size than ε₂ in both, and no such range is 0.05 eV wide. Within that stretch it comes nearest at 2.25 eV, where ε is −4.7 + 17i along b and 5.8 + 20i at 4° from a.", "The remaining notes are on the crystal's structure and ground state.", "The crystal lies 42 meV per atom above another structure of this formula, one from OQMD in space group Cmce."]}, "run_times": {"this_property": ["r²SCAN single point with independent-particle optics (6 atoms, 420 k-points, 112 bands, k·p interpolation between the k-points): 89 s on 4 vCPUs (AMD EPYC)."]}}